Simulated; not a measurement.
{"formula": "Zr6CuBi2", "space_group": "P-62m", "property": "Raman spectrum", "method": {"name": "harmonic modes at Γ, from force constants by perturbation theory in r²SCAN", "program": "The DFT code, with our own scripts for the modes and their symmetries", "known_error": "In our tests on 8 metals, half of 23 measured Raman lines were met within 2.1%, but three were 13 to 15% off."}, "notes": ["Only a few kinds of bond are examined in naming a mode's motion, so it may also stretch others.", "The lines' areas aren't calculated.", "The k-points can move a metal's low modes far: in our tests a denser mesh raised one by half in one metal, and made a large imaginary one real in another.", "The vibrations are calculated without spin–orbit coupling, which can shift them with such heavy atoms."], "caution": "Some of these results are doubtful; see the notes after them.", "structure": {"cell": {"a": 7.82, "c": 3.814}, "sites": [["Zr", "3f", 0.3965, 0, 0], ["Zr", "3g", 0.7632, 0, 0.5], ["Cu", "1a", 0, 0, 0], ["Bi", "2d", "1/3", "2/3", 0.5]], "relaxed_in": "r²SCAN", "starting_structure": "a calculated one from the Materials Project"}, "values": {"lines_allowed_by_symmetry": 10, "strongest_line_cm-1": null, "strongest_line_percent_of_area": null, "strongest_line_efficiency_1e-9_per_cm_per_sr": null, "total_efficiency_1e-9_per_cm_per_sr": null, "lines": [{"frequency_cm-1": 79, "symmetry": "E′", "kinetic_energy_and_motion": "Bi 62%, Zr 38%"}, {"frequency_cm-1": 113, "symmetry": "E′", "kinetic_energy_and_motion": "Zr 40%, Bi 33%, Cu 27%"}, {"frequency_cm-1": 123, "symmetry": "E″", "kinetic_energy_and_motion": "Zr 100%"}, {"frequency_cm-1": 128, "symmetry": "A1′", "kinetic_energy_and_motion": "Zr 100%"}, {"frequency_cm-1": 149, "symmetry": "E′", "kinetic_energy_and_motion": "Zr 63%, Bi 23%"}, {"frequency_cm-1": 157, "symmetry": "E″", "kinetic_energy_and_motion": "Zr 100%; stretches Zr–Bi"}, {"frequency_cm-1": 178, "symmetry": "E′", "kinetic_energy_and_motion": "Zr 68%, Bi 32%; stretches Zr–Bi"}, {"frequency_cm-1": 188, "symmetry": "E′", "kinetic_energy_and_motion": "Zr 75%, Cu 19%"}, {"frequency_cm-1": 201, "symmetry": "A1′", "kinetic_energy_and_motion": "Zr 100%"}, {"frequency_cm-1": 210, "symmetry": "E′", "kinetic_energy_and_motion": "Zr 62%, Cu 34%"}], "optical_modes_by_where_symmetry_allows_them": {"Raman": "2A1′ + 2E″", "infrared": "3A2″", "Raman and infrared": "6E′", "neither Raman nor infrared": "A1″ + 2A2′"}}, "ground_state": {"method": "r²SCAN", "program": "dft", "energy_above_hull_meV_per_atom": 0, "magnetic_order": "none"}, "notes_on_the_results": {"notes": ["In r²SCAN the crystal has no gap, so any laser would be in resonance.", "A separate calculation of its harmonic spectrum, by frozen waves, found no imaginary mode at its own wavevectors."]}, "run_times": {"this_property": ["r²SCAN DFPT Γ-point phonons with their ground state (9 atoms, 637 k-points): 18 min on 16 vCPUs (AMD EPYC)."]}}